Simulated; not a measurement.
{"material": "amorphous Al₈₈La₁₂ oxide", "family": "amorphous high-κ oxides", "design": {"base": "Al", "second": "La", "second_percent": 12, "third": null, "third_percent": 0, "fourth": null, "fourth_percent": 0, "nitrogen": 0}, "nominal_atomic_percent": {"Al": 35.2, "La": 4.8, "O": 60.0}, "method": "One cell of this glass, which learned potentials quenched from the melt and DFT then relaxed. One cell's values scatter about the glass's. Springs kept the hot anions from pairing. So fast a quench leaves more disorder than a real glass has, and the composition may really crystallise or unmix. VASP then calculated the cells in r²SCAN+rVV10 at one k-point, without spin. A cell counts as relaxed if no force is over 0.15 eV/Å. A learned potential proposes how the ions follow a strain or a field, and directions in which it slides are pinned. That can leave one cell's modulus a fifth too high. The moduli are Voigt's averages, an upper bound. Neighbours are counted within 1.32 times the cation's usual distance to its three nearest anions, and their means are over the cations. The mean bond length averages each kind of bond's median. The formation energy is from the elements' crystals and molecules, whose runs had their own cutoff and k-meshes, with no correction. The electrons' responses are plain r²SCAN's. The spectrum is of independent electrons on a finer mesh, with the empty bands raised by HSE06's shift. Tauc's line is fitted where α is 30,000 to 200,000 per cm, and no gap is given where it ends well below the cells' lowest transitions. The index is at 633 nm, from ε∞ in a finite field, with that spectrum's dispersion.", "check_against_measurements": {"summary": "Against measurements on dense films and bulk glasses of oxides and oxynitrides, this method's mean error, and its root-mean-square error in a change, were: density 1% low and 5% (45 cases); Young's modulus 18% low and 21% (29 cases); index 1% high and 3% (34 cases); dielectric constant κ 3% low and 37% (76 cases); Tauc gap 13% low and 23% (31 cases, and 1 with no value). Over amorphous materials of all sorts, they were 1% high and 2% for 50 bond lengths, and 1% high and 13% for 53 coordination numbers. No formation energy or thermal conductivity was compared.", "properties": {"density": {"bar": "met", "least_change_taken_as_resolved": "12%"}, "Young's modulus": {"bar": "missed, with an error in a change of 21% (23% among films), against a bar of 11% and 64% for predicting no change", "least_change_taken_as_resolved": "26%"}, "refractive index": {"bar": "missed, with an error in a change of 4.1% among films, against a bar of 3.5% and 19% for predicting no change", "least_change_taken_as_resolved": "7%"}, "dielectric constant κ": {"bar": "missed, with an error in a change of 37% (45% among films), against a bar of 15% and 90% for predicting no change", "least_change_taken_as_resolved": "57%"}, "Tauc gap": {"bar": "missed, with an error in a change of 23%, against a bar of 9% and 39% for predicting no change", "least_change_taken_as_resolved": "26%"}, "mean bond length": {"bar": "missed, with an error in a change of 2.7% among films, against a bar of 2% and 22% for predicting no change", "least_change_taken_as_resolved": "4%"}, "mean coordination number": {"bar": "missed, with an error in a change of 13% (15% among films), against a bar of 10% and 69% for predicting no change", "least_change_taken_as_resolved": "17%"}}}, "atoms_in_the_cell": {"Al": 35, "La": 5, "O": 60}, "density_g_per_cm3": 3.694, "youngs_modulus_gpa": 105.035, "mean_coordination": 4.925, "mean_bond_length_angstrom": 1.949, "formation_energy_ev_per_atom": -3.299, "bulk_modulus_gpa": 89.313, "shear_modulus_gpa": 40.274, "failures": [], "structure_from_the_learned_potential": {"cubic_cell_side_angstrom": 10.529, "positions_angstrom": {"Al": [[6.284, 0.154, 6.208], [3.942, 0.71, 4.481], [0.46, 8.992, 3.208], [2.098, 1.292, 1.794], [5.494, 2.951, 0.761], [9.145, 8.482, 8.131], [3.791, 9.299, 1.99], [3.104, 8.371, 4.172], [9.504, 3.309, 7.333], [9.424, 7.001, 0.703], [6.99, 6.345, 3.867], [6.738, 7.741, 9.828], [9.229, 0.782, 9.058], [2.747, 3.794, 10.011], [6.782, 2.7, 8.981], [6.861, 8.756, 1.684], [1.336, 1.606, 9.206], [0.879, 7.674, 5.779], [3.004, 9.945, 9.885], [8.08, 9.398, 4.032], [3.489, 6.683, 6.541], [2.21, 3.268, 3.73], [3.554, 9.745, 7.304], [0.389, 4.163, 1.323], [0.422, 9.248, 0.31], [4.982, 5.63, 8.668], [8.54, 4.19, 10.217], [1.098, 4.526, 5.953], [6.293, 7.929, 6.671], [8.983, 3.674, 4.718], [6.371, 2.526, 3.86], [9.935, 5.926, 3.576], [6.591, 4.746, 6.293], [6.011, 0.291, 9.41], [4.441, 5.238, 4.423]], "La": [[9.159, 1.222, 1.978], [3.956, 6.162, 1.397], [3.997, 2.795, 6.99], [0.413, 0.506, 6.134], [0.988, 6.332, 8.813]], "O": [[10.2, 8.38, 1.673], [10.23, 5.742, 1.882], [5.609, 1.223, 4.919], [2.623, 8.231, 7.075], [2.069, 0.134, 8.53], [5.755, 2.302, 2.301], [5.147, 9.351, 6.502], [7.431, 7.927, 8.152], [2.081, 3.139, 5.492], [9.868, 2.408, 5.78], [10.391, 1.9, 8.26], [7.691, 1.165, 9.766], [4.102, 9.737, 3.683], [1.929, 2.164, 0.246], [9.934, 8.161, 9.728], [10.388, 0.332, 10.317], [8.385, 3.39, 8.653], [5.298, 1.916, 9.821], [8.125, 2.471, 3.752], [7.73, 7.448, 0.76], [2.405, 2.868, 8.516], [10.508, 7.414, 4.215], [3.184, 0.554, 6.088], [9.726, 10.034, 4.094], [0.985, 2.919, 2.502], [0.073, 4.584, 4.509], [6.565, 9.42, 10.372], [3.946, 7.059, 4.848], [1.544, 4.869, 0.217], [9.548, 3.237, 0.749], [3.29, 5.279, 8.904], [2.555, 8.088, 2.518], [8.215, 4.133, 6.254], [8.333, 5.237, 3.8], [3.12, 4.698, 3.388], [5.138, 8.301, 1.65], [6.864, 3.789, 0.02], [0.955, 10.498, 2.159], [1.595, 9.065, 4.806], [5.814, 3.882, 4.898], [9.351, 5.706, 9.973], [5.579, 6.464, 10.049], [5.002, 6.958, 7.51], [3.363, 0.115, 0.97], [0.23, 4.523, 7.459], [7.484, 10.215, 2.529], [4.059, 4.985, 6.175], [4.099, 3.961, 0.589], [5.528, 5.802, 3.108], [9.241, 10.17, 7.745], [2.006, 8.585, 10.335], [1.748, 6.155, 6.142], [6.302, 1.177, 7.646], [7.414, 9.438, 5.659], [5.922, 4.212, 7.93], [4.446, 9.932, 8.898], [7.5, 7.899, 3.315], [10.272, 7.733, 7.067], [3.016, 1.696, 3.352], [6.703, 6.458, 5.659]]}}, "structure_relaxed_by_dft": {"cubic_cell_side_angstrom": 10.532, "positions_angstrom": {"Al": [[6.295, 0.154, 6.203], [3.954, 0.728, 4.472], [0.506, 8.972, 3.201], [2.108, 1.294, 1.784], [5.477, 2.954, 0.76], [9.148, 8.489, 8.136], [3.781, 9.308, 1.996], [3.121, 8.396, 4.206], [9.495, 3.307, 7.335], [9.421, 7.002, 0.706], [6.994, 6.349, 3.865], [6.728, 7.744, 9.834], [9.228, 0.794, 9.072], [2.737, 3.8, 10.0], [6.775, 2.693, 8.987], [6.854, 8.764, 1.683], [1.333, 1.604, 9.207], [0.904, 7.671, 5.788], [3.011, 9.942, 9.879], [8.1, 9.399, 4.02], [3.502, 6.672, 6.551], [2.2, 3.27, 3.728], [3.568, 9.74, 7.293], [0.379, 4.165, 1.318], [0.428, 9.245, 0.315], [4.976, 5.626, 8.68], [8.533, 4.188, 10.22], [1.1, 4.519, 5.963], [6.304, 7.926, 6.677], [8.977, 3.675, 4.72], [6.368, 2.53, 3.846], [9.945, 5.927, 3.583], [6.577, 4.747, 6.298], [6.009, 0.29, 9.415], [4.445, 5.238, 4.421]], "La": [[9.215, 1.209, 1.981], [3.94, 6.17, 1.41], [4.007, 2.795, 7.003], [0.392, 0.486, 6.144], [0.983, 6.334, 8.808]], "O": [[10.21, 8.375, 1.674], [10.22, 5.738, 1.884], [5.619, 1.234, 4.921], [2.637, 8.226, 7.067], [2.07, 0.13, 8.527], [5.676, 2.317, 2.316], [5.164, 9.346, 6.499], [7.437, 7.928, 8.162], [2.092, 3.14, 5.493], [9.864, 2.404, 5.781], [10.388, 1.905, 8.269], [7.682, 1.153, 9.768], [4.114, 9.75, 3.687], [1.933, 2.172, 0.243], [9.937, 8.167, 9.733], [10.398, 0.329, 10.318], [8.379, 3.378, 8.66], [5.289, 1.913, 9.826], [8.122, 2.481, 3.731], [7.729, 7.46, 0.759], [2.4, 2.868, 8.51], [0.022, 7.403, 4.216], [3.212, 0.558, 6.089], [9.753, 10.019, 4.087], [0.974, 2.921, 2.499], [0.072, 4.581, 4.52], [6.543, 9.422, 10.383], [3.944, 7.054, 4.848], [1.538, 4.873, 0.213], [9.554, 3.228, 0.735], [3.272, 5.288, 8.875], [2.52, 8.131, 2.557], [8.2, 4.124, 6.257], [8.34, 5.244, 3.807], [3.116, 4.701, 3.389], [5.125, 8.3, 1.667], [6.865, 3.774, 0.034], [0.961, 10.5, 2.146], [1.604, 9.082, 4.831], [5.818, 3.885, 4.89], [9.352, 5.703, 9.977], [5.565, 6.47, 10.06], [5.014, 6.955, 7.518], [3.365, 0.116, 0.964], [0.219, 4.522, 7.461], [7.509, 10.22, 2.515], [4.088, 4.984, 6.176], [4.103, 3.988, 0.551], [5.531, 5.802, 3.105], [9.235, 10.181, 7.763], [2.016, 8.584, 10.345], [1.757, 6.144, 6.168], [6.297, 1.18, 7.644], [7.43, 9.446, 5.648], [5.923, 4.21, 7.947], [4.452, 9.941, 8.889], [7.5, 7.904, 3.311], [10.28, 7.764, 7.059], [2.998, 1.694, 3.352], [6.704, 6.46, 5.658]]}}, "run_times": ["melt and quench on the learned potential PET-MAD-S 1.6 (with VASP's single points, to correct its pressure), 6 runs (100 atoms): 5,329 to 7,285 s each on 4 vCPUs (AMD EPYC).", "r²SCAN+rVV10 relaxation in VASP, 6 runs (100 atoms): 277 to 762 s each on 16 vCPUs (AMD EPYC, Intel Xeon).", "r²SCAN response to a field in VASP, 4 runs (100 atoms): 789 to 1,455 s each on 16 vCPUs (AMD EPYC, Intel Xeon).", "r²SCAN+rVV10 force constants in VASP, 4 runs (100 atoms): 581 to 1,148 s each on 16 vCPUs (AMD EPYC, Intel Xeon).", "r²SCAN+rVV10 elastic constants in VASP, 6 runs (100 atoms): 857 to 1,275 s each on 16 vCPUs (AMD EPYC, Intel Xeon).", "HSE06 levels in VASP, 4 runs (100 atoms): 142 to 311 s each on 16 vCPUs (AMD EPYC, Intel Xeon).", "r²SCAN optical spectrum in VASP, 4 runs (100 atoms): 540 to 925 s each on 16 vCPUs (Intel Xeon)."]}